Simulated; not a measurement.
{"formula": "SmAu2In", "space_group": "Fm-3m", "property": "plasma frequency and Fermi velocity", "method": {"name": "r²SCAN", "program": "Our DFT code and BoltzTraP2 26.3.1", "known_error": "In our tests on 28 metals, its plasma frequencies missed the measured ones by 13% in the median and were mostly too high, most of all in the magnets Fe and FeSn, at 1.7 and 2.6 times the measured."}, "notes": ["BoltzTraP2 interpolated the bands from 511 irreducible k-points. The sums over the Fermi surface are at 300 K, without spin–orbit coupling. The plasma frequency is Drude's, unscreened. All electrons are taken to have one mean free path λ, which isn't calculated. Correlations that make electrons heavier are left out.", "The remaining notes are on the crystal's structure and ground state.", "Sm is calculated as trivalent, with its 4f electrons held in the core, so their moment and levels are left out. Its PAW file is pslibrary's, regenerated with an added f projector that was set by agreement with VASP.", "The ground state's values with spin–orbit coupling are our DFT code's without it, plus the changes that VASP finds in r²SCAN, since our DFT code can't add it with our PAW files that hold 4f electrons in the core."], "structure": {"cell": {"a": 7.026}, "sites": [["Sm", "4a", 0, 0, 0], ["Au", "8c", 0.25, 0.25, 0.25], ["In", "4b", 0.5, 0.5, 0.5]], "relaxed_in": "r²SCAN", "starting_structure": "a measured one from the Crystallography Open Database"}, "values": {"plasma_frequency_eV": 6.12, "rms_fermi_velocity_1e5_m_per_s": 9.19, "resistivity_times_mean_free_path_1e-16_ohm_m2": 12.6}, "ground_state": {"method": "r²SCAN", "program": "our DFT code", "energy_above_hull_meV_per_atom": 0, "magnetic_order_without_4f_moments": "none"}, "notes_on_the_results": {"notes": ["On their own k-mesh, these sums have 0.37 states per eV and atom at the Fermi level."]}, "run_times": {"this_property": ["Our DFT code, r²SCAN single point with band energies, 7 runs (4 atoms, 8×8×8 k-mesh): from 7 s (bands at 45 k-points) to 14 s (bands at 320 k-points) on 4 vCPUs (AMD EPYC), summing to 75 s.", "BoltzTraP2, band interpolation and Boltzmann transport, 4 runs (4 atoms, 4 bands): from 10 s (45 irreducible k-points) to 17 s (511 irreducible k-points) on 4 vCPUs (AMD EPYC), summing to 48 s.", "Together these used 8.2 vCPU-minutes."]}}